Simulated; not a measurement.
{"formula": "FeRhSe4", "space_group": "P2_1/c", "property": "orbital make-up of the electronic states", "method": {"name": "r²SCAN, with Löwdin's projections of the states", "program": "our DFT code", "known_error": "In our tests on 61 crystals, our DFT code and VASP agreed within 0.05 eV on a centre and 1 point on a share nine times in ten, but another choice of orbitals often changes a share by 10 to 60% of itself, and typically moves a centre by 0.1 eV, or by 0.3 for an early metal's d and 0.7 for a metal's p."}, "notes": ["Our DFT code projects the states on free atoms' orbitals, made orthogonal by Löwdin's method, and our own script averages over energy, so counts and shares are approximate.", "A shell's centre is the mean energy of the middle 80% of its filled states, over all its element's atoms, and its marks are the means around their 10% and 90% points. Its count includes its share of the bonds, so a formally empty shell has one too.", "Energies are from the Fermi level, and states are counted down to −12 eV, or −17 for Se 4p. A shell may have gaps between its marks, so its centre is a mean and needn't be a level. Weight in a distant band can pull a mark far out, and the centre too.", "Densities of states are of both spins, and are converged to about 5%, except beside narrow peaks and in dips. Those at the Fermi level are averaged over about 0.1 eV, so beside a steep edge they take in its tail.", "The rest of the states lies in shells that aren't named, such as most elements' outer s, or in no orbital, as between the atoms. Most metals' empty p shells aren't projected on, so their neighbours' counts and shares take in part of that weight.", "These states are calculated without spin–orbit coupling, which would split Se 4p.", "The remaining notes are on the crystal's structure and ground state.", "Without a U, r²SCAN can turn an insulating sulfide or selenide with moments into a metal, as r²SCAN did GaV₄S₈ in our tests, though most such metals had no gap in HSE06 either.", "r²SCAN can give a metal moments that are too large, or that the real one lacks, and can choose the wrong order."], "values": {"filled_shells": {"Fe 3d": {"electrons_per_atom": 6.6, "centre_eV": -2.75, "lower_mark_eV": -4.9, "upper_mark_eV": -0.5}, "Rh 4d": {"electrons_per_atom": 8.0, "centre_eV": -3.35, "lower_mark_eV": -5.8, "upper_mark_eV": -1.8}, "Se 4p": {"electrons_per_atom": 4.3, "centre_eV": -4.53, "lower_mark_eV": -6.9, "upper_mark_eV": -1.7}}, "states_at_the_fermi_level_per_eV_per_atom": 0.25, "mean_states_per_eV_per_atom_in_ranges_from_the_fermi_level": {"−1.5 to 0 eV": 0.44, "−0.3 to 0 eV": 0.27, "0 to 0.3 eV": 0.41, "0 to 1.5 eV": 0.68}, "shares_at_the_fermi_level_percent": {"Fe 3d": 36, "Se 4p": 35, "Rh 4d": 21, "the rest": 8}, "states_at_the_fermi_level_per_eV_per_atom_of_its_element": {"Fe 3d": 0.54, "Rh 4d": 0.32, "Se 4p": 0.13}}, "structure": {"cell": {"a": 6.081, "b": 6.011, "c": 6.043, "beta": 89.41}, "sites": [["Fe", "2a", 0, 0, 0], ["Rh", "2d", 0.5, 0, 0.5], ["Se", "4e", 0.1196, 0.1191, 0.6186], ["Se", "4e", 0.3783, 0.6197, 0.6218]], "relaxed_in": "r²SCAN", "starting_structure": "a calculated one, made by putting other elements into a structure from the Materials Project or the Crystallography Open Database and relaxing it with the learned potential PET-OMat"}, "ground_state": {"method": "r²SCAN", "program": "our DFT code", "energy_above_hull_meV_per_atom": 66, "magnetic_order": "antiferromagnetic"}, "notes_on_the_results": {"notes": ["Within 1.5 eV of the Fermi level the density of states, per eV and atom and averaged over about 0.1 eV, is highest (0.92) at +1.45 eV. Within 1.5 eV of the Fermi level it is lowest (0.014) at the lower end of that range."]}, "run_times": {"this_property": ["Our DFT code, r²SCAN single point with density of states (12 atoms, 6×6×6 k-mesh, 11×11×11 k-mesh for the density of states, spin-polarised): 6.3 min on 16 vCPUs (Intel Xeon)."]}}